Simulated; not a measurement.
{"formula": "Ba2LaTaO6", "space_group": "P2_1/c", "property": "point defect", "of": {"defect": "W on Ta's site"}, "method": {"name": "HSE06 supercell at one k-point, with the atoms held where r²SCAN left them after a search in PBEsol, and corrected for its size", "program": "VASP 6.6.1, with our DFT code for the band gap and the permittivities, and pydefect 0.10.1 for the correction"}, "notes": ["Charges from +1 to −3 were calculated, in a supercell of 80 atoms whose images lie 12.2 Å apart. There, at one mean-value k-point, away from Γ, VASP relaxed 16 defect structures with PBEsol, and then, with r²SCAN, the best at each charge that the defect held. A relaxation stops, often at its first step in the second functional, once it is predicted to gain under 4 meV more in the first or 8 meV in the second, and that gain is counted. One that runs out of steps may have up to 50 meV left. The size correction (after Kumagai and Oba) uses a static permittivity of 31 to 47 by axis.", "Where W has a partly filled d or f shell, its levels are less sure, since its structures and spins come from semilocal functionals, and a hybrid too can misplace such a shell.", "Each charge's spin was chosen at a k-point that splits degenerate levels, and in PBEsol unless another came close there, so a higher one may be the true one. Only the nearest neighbours are listed, so longer bonds may be left out.", "In such a compound of Ta, HSE06's gap may be too wide as well as too narrow, and the levels' depths err with it.", "Spin–orbit coupling is left out, though it is strong in the 5d shell of W, so any level or spin that involves that shell is less sure.", "The remaining notes are on the crystal's structure and ground state.", "In a wide-gap oxide of Ti, V, Nb, Ta, Mo or W, the gap in r²SCAN is typically 0 to 15% below the measured edge of absorption, by our tests."], "values": {"host_band_gap_eV": 5.09, "stable_charges": [1, 0, -1, -2], "transition_levels": [{"charges": "+1/0", "above_valence_band_eV": 3.74, "below_conduction_band_eV": 1.35}, {"charges": "0/-1", "above_valence_band_eV": 4.28, "below_conduction_band_eV": 0.81}, {"charges": "-1/-2", "above_valence_band_eV": 4.7, "below_conduction_band_eV": 0.4}]}, "structure": {"cell": {"a": 6.165, "b": 6.097, "c": 10.537, "beta": 125.15}, "sites": [["Ba", "4e", 0.2585, 0.0067, 0.752], ["La", "2a", 0, 0, 0], ["Ta", "2d", 0.5, 0, 0.5], ["O", "4e", 0.2029, 0.0045, 0.2737], ["O", "4e", 0.3053, 0.7222, 0.0387], ["O", "4e", 0.3227, 0.2395, 0.5391]], "relaxed_in": "r²SCAN", "starting_structure": "a calculated one from the Materials Project"}, "ground_state": {"method": "r²SCAN", "program": "our DFT code", "energy_above_hull_meV_per_atom": 0, "magnetic_order": "none"}, "notes_on_the_results": {"notes": ["VASP then ran HSE06 on five of the defect's structures and on the perfect cell, with the atoms held. Those are the states that were stable in r²SCAN or might become so, with any other spin that lay lowest in PBEsol but that neither of the two could hold, and the hybrid hasn't tested any other charge. The valence-band top is the perfect cell's highest level, moved by r²SCAN's step from its k-point to the true top, and the gap of 5.1 eV is HSE06's by our DFT code. These values leave out spin–orbit coupling, which narrows the ground state's gap by 0.02 eV.", "As the Fermi level rises through the gap, the defect's charge goes from +1 to 0, then −1, then −2. (+1/0) lies 3.74 eV above the valence-band top and 1.35 eV below the conduction-band bottom. (0/−1) lies 4.28 eV above the valence-band top and 0.81 eV below the conduction-band bottom. (−1/−2) lies 4.70 eV above the valence-band top and 0.40 eV below the conduction-band bottom.", "Counting from the valence-band top, the study from r²SCAN's energies, in the same gap, has (+1/0) at 3.91 eV; (0/−1) at 4.37 eV; (−1/−2) at 4.69 eV.", "At a charge of +1, it has 6 O at 1.93 Å, where Ta had 6 O at 2.00 Å. At a charge of 0, with one unpaired electron and 84% of the atoms' spin on one W, it has 6 O at 1.93 to 2.01 Å, where Ta had 6 O at 2.00 Å. At a charge of −1, with two unpaired electrons and 89% of the atoms' spin on one W, it has 6 O at 2.02 to 2.07 Å, where Ta had 6 O at 2.00 Å. At a charge of −2, with three unpaired electrons and 87% of the atoms' spin on one W, it has 6 O at 2.08 Å, where Ta had 6 O at 2.00 Å.", "In HSE06 some of the charge is in a band at a charge of −3, so that state is left out."], "on_the_method": {"known_error": "Twenty donors' levels were 0.13 eV from measured ones on average, but the eight deeper than 0.1 eV were 0.3 off and the worst 1.2."}}, "run_times": {"this_property": ["Our DFT code, r²SCAN single point (20 atoms, 36 k-points): 9 s on 4 vCPUs (AMD EPYC).", "Our DFT code, r²SCAN single point (20 atoms, 108 k-points): 12 s on 16 vCPUs (AMD EPYC).", "Our DFT code, HSE06 single point with band energies (20 atoms, 18 k-points, bands at 4 k-points): 1.7 min on 16 vCPUs (AMD EPYC).", "Our DFT code, r²SCAN single point with band energies (20 atoms, 75 k-points, bands at 4 k-points): 13 s on 4 vCPUs (AMD EPYC).", "Our DFT code, r²SCAN DFPT Γ-point phonons, permittivity and Born charges with their ground state (20 atoms, 36 k-points, further k-points of its own for the field's response): 80 s on 16 vCPUs (AMD EPYC).", "pydefect, finite-size charge corrections, 23 runs: 2 to 3 s each on 4 vCPUs, summing to 52 s.", "Its runs, timed or not, include those on the perfect crystal, and the semilocal search for the defect's structures."]}}